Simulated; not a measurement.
{"formula": "Ba2Ga2Al3", "space_group": "C2/m", "property": "orbital make-up of the electronic states", "method": {"name": "r²SCAN, with Löwdin's projections of the states", "program": "our DFT code", "known_error": "In our tests on 61 crystals, our DFT code and VASP agreed within 0.05 eV on a centre and 1 point on a share nine times in ten, but another choice of orbitals often changes a share by 10 to 60% of itself, and typically moves a centre by 0.1 eV, or by 0.3 for an early metal's d and 0.7 for a metal's p."}, "notes": ["Our DFT code projects the states on free atoms' orbitals, made orthogonal by Löwdin's method, and our own script averages over energy, so counts and shares are approximate.", "A shell's centre is the mean energy of the middle 80% of its filled states, over all its element's atoms, and its marks are the means around their 10% and 90% points. Its count includes its share of the bonds, so a formally empty shell has one too.", "Energies are from the Fermi level, and states are counted down to −17 eV. A shell may have gaps between its marks, so its centre is a mean and needn't be a level. Weight in a distant band can pull a mark far out, and the centre too.", "Densities of states are of both spins, and are converged to about 5%, except beside narrow peaks and in dips. Those at the Fermi level are averaged over about 0.1 eV, so beside a steep edge they take in its tail.", "The rest of the states lies in shells that aren't named, such as most elements' outer s, or in no orbital, as between the atoms. Most metals' empty p shells aren't projected on, so their neighbours' counts and shares take in part of that weight.", "The empty d shell of Ba is projected on for the shares, and not for the counts.", "The d shell of Ba is wide enough to take in part of the neighbours' states, so its weight at the Fermi level can be too high.", "These states are calculated without spin–orbit coupling, which would split Ba 5p."], "values": {"filled_shells": {"Ba 5p": {"electrons_per_atom": 6.0, "centre_eV": -13.69, "lower_mark_eV": -13.9, "upper_mark_eV": -13.3}, "Ga 4s": {"electrons_per_atom": 1.3, "centre_eV": -5.87, "lower_mark_eV": -8.5, "upper_mark_eV": -1.9}, "Ga 4p": {"electrons_per_atom": 2.5, "centre_eV": -2.12, "lower_mark_eV": -6.8, "upper_mark_eV": -0.4}, "Al 3p": {"electrons_per_atom": 2.4, "centre_eV": -2.71, "lower_mark_eV": -7.7, "upper_mark_eV": -0.5}}, "states_at_the_fermi_level_per_eV_per_atom": 0.4, "mean_states_per_eV_per_atom_in_ranges_from_the_fermi_level": {"−1.5 to 0 eV": 0.6, "−0.3 to 0 eV": 0.53, "0 to 0.3 eV": 0.43, "0 to 1.5 eV": 0.38}, "shares_at_the_fermi_level_percent": {"Ba 5d": 33, "Al 3p": 31, "Ga 4p": 27, "Ga 4s": 2, "the rest": 7}, "states_at_the_fermi_level_per_eV_per_atom_of_its_element": {"Ba 5d": 0.46, "Ga 4s": 0.023, "Ga 4p": 0.38, "Al 3p": 0.29}}, "structure": {"cell": {"a": 12.929, "b": 4.285, "c": 7.19, "beta": 101.04}, "sites": [["Ba", "4i", 0.3245, 0, 0.2653], ["Ga", "4i", 0.3963, 0, 0.8107], ["Al", "2a", 0, 0, 0], ["Al", "4i", 0.0569, 0, 0.3686]], "relaxed_in": "r²SCAN", "starting_structure": "a calculated one from the Alexandria database"}, "ground_state": {"method": "r²SCAN", "program": "our DFT code", "energy_above_hull_meV_per_atom": 77, "magnetic_order": "none"}, "notes_on_the_results": {"notes": ["Within 1.5 eV of the Fermi level the density of states, per eV and atom and averaged over about 0.1 eV, is highest (0.74) at −0.95 eV. It stays above half of that from −2.08 to +0.78 eV, which reaches beyond those 1.5 eV. Within 1.5 eV of the Fermi level it is lowest (0.23) at +1.05 eV."]}, "run_times": {"this_property": ["Our DFT code, r²SCAN single point with density of states, 2 runs (7 atoms, 405 k-points, 2,560-point k-mesh for the density of states): 31 to 35 s each on 16 vCPUs (AMD EPYC).", "Of these, the runs added for the analysis of the shells (methods run: r²SCAN) used 9.3 vCPU-minutes.", "Of these, the runs added for the analysis of the Fermi level (methods run: r²SCAN) used 8.3 vCPU-minutes.", "A calculation may also rest on runs that weren't added for it."]}}